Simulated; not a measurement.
{"material": "Fm-3m BaF₂(111) on P6₃/mmc Co(0001)", "what": "A dielectric film's permittivity, and the inverse capacitance of its ideal interface, calculated in r²SCAN+rVV10", "check_against_measurements": "The interface capacitance from this method failed its check against measurements, so it is only an ideal, abrupt interface's and shouldn't be taken for a real device's. On six measured capacitors it did worse than guessing, being about 60 m²/F too low for two of amorphous Al₂O₃, for which sapphire stood in, and from 7 too low to 9 too high for the others. The permittivities were far better than guessing, but also missed the bars that were set beforehand: the static one through a few crystals with soft modes, and the electronic one narrowly.", "cell": {"method": "Both lattices are from r²SCAN+rVV10 in VASP, and the electrode is strained to fit the film. This is the pair's smallest fit, whose faces needn't be those that would grow. The learned potential PET-MAD, with D3's dispersion, relaxed 32 placings and chose the endings and how the two lie. The potential has no spin, so it held the electrode rigid, with stand-ins for any Fe or Co. r²SCAN+rVV10 in our DFT code then relaxed the stack to 0.01 eV/Å, within any symmetry that it nearly had, and with the electrode's last 3 Å held where that potential left it. In DFT the electrode started as a ferromagnet. It wasn't searched for unstable modes, and nothing tests whether the two would react.", "film": {"bulk_lattice_lengths_A": [6.155, 6.155, 6.155], "atoms": 18, "thickness_between_outer_atoms_A": 19.4, "plane_at_the_interface_before_relaxing": "1 F"}, "electrode": {"bulk_lattice_lengths_A": [2.466, 2.466, 4.003], "atoms": 18, "thickness_between_outer_atoms_A": 10.1, "plane_at_the_interface_before_relaxing": "3 Co", "strain_in_the_plane": "+1.9% and +1.9%"}, "shortest_distance_across": "2.15 Å, from the electrode's Co to the film's F"}, "definitions": "The permittivity is along the film's normal. For a film of thickness t, 1/C per area is t/(ε ε₀) plus this one interface's inverse capacitance, and a capacitor's other interface adds its own. t counts from where the film would begin if all its atoms had the density of its middle, and each Å by which that plane is moved into the film adds 11.29/ε m²/F. A negative value only means that the film acts thinner than t. The added oxide thickness is the same quantity in Å of SiO₂. The electrode's imperfect screening is included. A small part of that, the Fermi level's rise within its bands, was worked out from its levels outside the program. Here t counts from 1.17 Å above the electrode's highest atom. Our DFT code's own output counts t from the input's dielectric_boundary, midway between the two sides, and lacks that small part, so it prints another value.", "with_relaxed_ions": {"method": "r²SCAN+rVV10, on 7×7 k-points with 0.15 eV of Gaussian smearing. A charged sheet over the film draws in 3×10¹² electrons per cm², and the values come from a straight line through the potential's change in the film. The ions relax in its field, at 0 K, with the film free along its normal and in shear but clamped in its plane. Constant forces cancel those that the first relaxation left.", "program": "Our DFT code (PAW, 500 eV)", "known_error": "The permittivity was a median of 4% from measurements at room temperature, on 39 crystals, but four of the five measured above 30 came out 18 to 110% too high. The inverse capacitance failed its check, and in trials on about 40 stacks a thicker film, a tighter relaxation or an electrode's finer k-mesh moved it by up to 0.8 m²/F, but for one that then fell into another structure.", "moment_of_the_cell_bohr_magnetons": 32.3, "errors_from_the_lines_bend_and_any_leak_alone": {"permittivity": 0.02, "inverse_capacitance_m2_per_F": 0.04}, "static_permittivity": 7.38, "inverse_interface_capacitance_m2_per_F": -0.4, "added_oxide_thickness_A": -0.1}, "with_frozen_ions": {"method": "r²SCAN+rVV10, on 7×7 k-points with 0.15 eV of Gaussian smearing. A charged sheet over the film draws in 3×10¹² electrons per cm², and the values come from a straight line through the potential's change in the film. The ions are frozen.", "program": "Our DFT code (PAW, 500 eV)", "known_error": "The permittivity was 5% too high on average, against 36 measured crystals. This inverse capacitance wasn't compared with measurements. A k-mesh twice as fine moved it by up to 0.3 m²/F on ten electrodes. VASP repeated it within 0.5 on five of the six stacks that had a value in both codes.", "moment_of_the_cell_bohr_magnetons": 32.3, "errors_from_the_lines_bend_and_any_leak_alone": {"permittivity": 0.002, "inverse_capacitance_m2_per_F": 0.04}, "electronic_permittivity": 2.3, "inverse_interface_capacitance_m2_per_F": -1.4, "added_oxide_thickness_A": -0.5}, "bulk_crystal": {"method": "The dielectric response of the film's bulk crystal in r²SCAN+rVV10, along the film's normal, at 0 K and in a fixed cell", "program": "our DFT code", "known_error": "Against measurements, the electronic value was 5% too high on average (41 crystals). The static one was a median of 5% off (43), but up to 60% too high where a mode is soft, and over three times too high in rutile.", "pressure_at_this_lattice_GPa": 0.2, "static_permittivity": 7.33, "electronic_permittivity": 2.3}, "structure": {"about": "As relaxed above. The first 18 atoms are the film's.", "cell_in_the_plane_A": [[4.352, 0.0], [-2.176, 3.769]], "symbols": "F Ba F F Ba F F Ba F F Ba F F Ba F F Ba F Co Co Co Co Co Co Co Co Co Co Co Co Co Co Co Co Co Co", "positions_A": "2.17 3.77 37.63; 2.17 1.26 36.82; -0.01 2.51 35.91; 2.17 1.26 34.19; -0.01 2.51 33.27; -0.01 0.00 32.38; -0.01 2.51 30.60; -0.01 0.00 29.71; 2.17 1.26 28.82; -0.01 0.00 27.04; 2.17 1.26 26.15; -0.01 2.51 25.26; 2.17 1.26 23.48; -0.01 2.51 22.59; 2.17 3.77 21.69; -0.01 2.51 19.94; 2.17 3.77 19.04; 2.17 1.26 18.22; 2.89 0.00 6.00; 2.17 1.26 7.96; 2.89 0.00 10.00; 2.17 1.26 11.90; 2.86 0.03 13.97; 2.17 1.26 16.08; 0.72 1.26 6.00; -0.01 2.51 7.96; 0.71 1.26 10.00; -0.01 2.51 11.95; 0.76 1.27 13.97; -0.01 2.51 15.83; 2.89 2.51 6.00; 4.34 0.00 7.96; 2.89 2.52 10.00; 4.34 0.00 11.96; 2.88 2.47 13.97; 4.34 0.00 15.79"}, "run_times": ["structure search with the learned potential PET-MAD and D3 (36 atoms): 54 s on 16 vCPUs (AMD EPYC).", "r²SCAN+rVV10 relaxation of the stack in our DFT code (36 atoms): 209 s on 16 vCPUs (Intel Xeon).", "r²SCAN+rVV10 gating of the stack with frozen ions in our DFT code (36 atoms): 197 s on 16 vCPUs (AMD EPYC).", "r²SCAN+rVV10 gating of the stack with relaxed ions in our DFT code (36 atoms): 687 s on 16 vCPUs (AMD EPYC).", "r²SCAN+rVV10 dielectric response of the bulk crystal in our DFT code (3 atoms): 16 s on 16 vCPUs (AMD EPYC)."]}